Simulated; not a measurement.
{"material": "amorphous SiO₂/largely crystalline HfO₂ with an oxide layer of P, at 10.9×10¹⁴ cations/cm²", "family": "thinner and thicker dipole layers between amorphous silica and largely crystalline hafnia", "design": {"dopant": "P", "codopant": null, "share": 50, "cations": 12}, "added_cations_1e14_per_cm2": {"P": 10.88}, "method": "Learned potentials made this structure. NEP89 quenched the two films, and PET-MAD relaxed them, and then, with every mass set to 25 u, melted the middle of the stack at 5000 K, held it at 3200 K for 4.5 ps, cooled it to 1400 K in 9 ps and then to 100 K, and relaxed it. r²SCAN at 500 eV (PAW, Γ point, dipole correction) then relaxed it for up to 12 steps, towards 0.12 eV/Å. Atoms tagged 0 stayed where the potentials put them, and those tagged 2 moved as one body. The undoped stacks' and crystalline oxides' values were calculated beforehand in the DFT code, with the same PAW files. A threshold shift is the vacuum step of a blank, which is the same stack with a layer of HfO₂, less this stack's. In trials with P alone, at eight cations a cell, no chain of bonds joined the silica to the hafnia in 3 of 16 cells. The shift of such a cell is that of two separate faces with the oxide between them, and not of a bonded gate stack. The blank's layer has as many cations as this one. What HSE06 adds to the blank is taken from a blank with eight. No cell was tested for whether bonds still join the silica to the hafnia.", "check_against_measurements": "At this dose the method failed its check. With La, Al and Y, mean shifts from the blank were 0.37 V off, where predicting no shift gives 0.29, though the three came out in the measured order. From the stack with no layer, which wasn't the check's zero, they were 0.20 V off. The measured values were interpolated or scaled from other doses, and the other elements and quantities are unchecked at this one. No measured shift was compared for P.", "limits": "There is no silicon channel, gate metal or fixed charge, and the layer was put at the interface by hand. The potentials have no explicit long-range electrostatics. PET-MAD's energies favour large dipoles more than r²SCAN's do, so it probably exaggerates differences between layers. The slab's free faces can set its gap. The melt's height is fixed by an assumed volume for each oxide, which the added thickness mostly repeats.", "note": "This is one small glass. Its step scatters from glass to glass by 0.6 to 1.2 V, depending on the layer, so only the mean of many is a prediction. A state's shares are as the DFT code divides it among the atoms, and another division would give other shares.", "zero_of_the_shifts": "The blank only adds HfO₂ to HfO₂, which should shift nothing, yet its vacuum step lies 0.41 ± 0.05 V from that of the stack with no layer, for an unknown cause. So the zero of these shifts is unsure by about that much, and those from the blank were mostly more negative than the measured ones.", "threshold_shift_of_all_cells_V": {"mean": -1.039, "standard_error": 0.156, "cells": 119, "mean_from_the_stack_with_no_layer": -0.634}, "r2SCAN": {"vacuum_step_hafnia_less_silica_eV": -1.363, "slab_gap_eV": 4.43, "highest_filled_state_shares": {"O": 0.95, "Si": 0.0, "Hf": 0.05, "P": 0.0}, "lowest_empty_state_shares": {"O": 0.39, "Si": 0.0, "Hf": 0.6, "P": 0.01}, "threshold_shift_V": -0.107, "largest_force_left_eV_per_angstrom": 1.688, "dopants": {"P": {"effective_coordination_number": 3.81, "oxygen_bond_angstrom": 1.532, "share_of_its_oxygens_on_Si": 0.13, "share_of_its_oxygens_on_Hf": 0.47}}, "Si_O_Si_bridges": 46, "oxygens_on_one_Si": 5, "O_O_bonds": 0}, "structure_from_the_learned_potentials": {"cell_angstrom": [10.5, 10.5, 32.0], "elements": "O O O O O Si Si O Si Si Si O Si Si O O O Si O Si Si O O Si Si Si O O O O O Si O O O O O O O O Si O O O Si O O O O O O O O Si O O O Si Si O Si Si Si O Si O Si O O O O O Hf O O O Hf O Hf O O O O O O O Hf O O O Hf Hf O O O O Hf O O O O O O Hf Hf O Hf O Hf O O Hf O O Hf Hf O O Hf O Hf O Hf O Hf O Hf O O Hf O Hf O O Hf O O O O O O O Hf Hf O P O O O O O O O O O O O O P P O P P P O O O O O O O O O P O P O P O O O P P O P O", "tags": "101011000000111100101101001100010011001110100001010111001011010010110110211222221212112212212221212111111112222111222112211211122212121221211211111111111111111111111111111111111111111111", "positions_angstrom": [[1.311, 8.343, 8.908], [6.463, 9.793, 5.142], [8.342, 7.618, 11.209], [7.145, 3.904, 5.523], [6.906, 2.188, 10.824], [9.357, 0.995, 8.914], [5.062, 9.721, 5.98], [4.737, 3.018, 6.066], [2.286, 0.317, 6.06], [1.471, 7.931, 7.329], [6.609, 5.971, 8.415], [3.157, 4.156, 7.796], [1.323, 8.14, 12.02], [9.346, 6.318, 11.332], [2.565, 0.232, 9.313], [2.737, 7.394, 11.786], [5.326, 6.929, 8.041], [5.747, 4.28, 6.258], [0.904, 8.675, 13.499], [3.699, 2.698, 7.256], [1.288, 9.788, 9.688], [2.154, 5.239, 10.295], [3.79, 0.089, 5.424], [2.862, 5.795, 11.65], [8.681, 3.822, 6.091], [6.807, 9.943, 8.41], [10.284, 10.407, 9.656], [6.573, 8.874, 9.611], [4.597, 8.189, 5.87], [6.177, 4.528, 7.809], [0.676, 4.201, 8.435], [3.576, 1.456, 9.715], [8.748, 3.639, 7.711], [8.982, 10.395, 5.203], [0.275, 7.028, 11.467], [6.653, 5.808, 9.994], [1.889, 9.407, 6.772], [8.011, 6.479, 7.695], [9.628, 2.421, 9.678], [7.748, 0.672, 8.924], [2.16, 4.097, 9.134], [4.516, 2.015, 8.475], [2.255, 5.26, 13.114], [9.978, 0.842, 7.419], [9.97, 1.032, 5.803], [5.452, 10.163, 7.519], [8.366, 7.775, 5.38], [2.552, 2.728, 9.961], [2.732, 6.909, 7.077], [2.394, 4.975, 15.627], [0.962, 0.732, 5.196], [6.753, 10.036, 11.812], [4.558, 0.974, 10.935], [6.019, 1.018, 11.688], [9.45, 2.54, 5.444], [2.49, 1.681, 6.933], [5.943, 7.418, 11.861], [7.912, 9.303, 5.721], [6.932, 8.526, 11.166], [4.191, 3.14, 15.324], [9.066, 6.73, 6.435], [5.893, 5.847, 11.426], [4.341, 6.862, 6.731], [4.889, 5.607, 5.826], [7.069, 3.099, 12.168], [9.337, 5.275, 5.753], [9.683, 3.914, 9.036], [6.672, 4.667, 12.235], [0.046, 7.358, 6.765], [1.435, 9.519, 11.258], [9.339, 5.122, 10.166], [7.828, 9.237, 7.355], [9.626, 9.345, 25.318], [6.961, 1.153, 15.951], [1.494, 2.73, 22.823], [0.239, 0.595, 25.038], [6.958, 7.595, 26.409], [5.806, 2.345, 26.848], [4.367, 2.343, 25.328], [2.998, 9.336, 26.79], [8.335, 7.201, 21.386], [0.554, 5.845, 26.854], [5.342, 3.027, 19.776], [5.807, 5.848, 26.848], [1.354, 6.39, 22.496], [4.096, 2.344, 23.241], [6.959, 4.096, 26.414], [2.997, 5.84, 26.802], [9.353, 5.632, 23.156], [0.24, 4.093, 25.041], [9.624, 2.345, 25.321], [10.02, 7.469, 22.507], [2.961, 0.593, 24.843], [5.487, 4.093, 25.032], [2.998, 2.336, 26.807], [5.573, 0.177, 21.353], [9.625, 5.845, 25.317], [9.455, 2.314, 23.128], [0.555, 2.342, 26.858], [3.395, 1.446, 20.994], [1.158, 2.658, 19.414], [7.68, 8.533, 19.408], [8.522, 0.625, 20.7], [2.398, 1.01, 22.682], [8.201, 3.885, 22.711], [4.447, 9.232, 18.916], [6.894, 4.276, 19.685], [5.488, 7.591, 25.023], [4.37, 5.841, 25.328], [2.964, 7.581, 24.842], [8.246, 2.349, 26.786], [2.942, 7.702, 22.659], [3.423, 7.817, 20.688], [6.454, 4.206, 21.789], [1.707, 7.59, 26.427], [1.705, 4.09, 26.434], [8.214, 4.095, 24.829], [8.72, 3.637, 20.587], [3.137, 2.786, 19.447], [8.214, 0.599, 24.829], [6.955, 0.596, 26.411], [7.025, 1.989, 22.745], [8.491, 0.542, 22.719], [8.246, 9.346, 26.779], [9.926, 2.079, 19.951], [7.153, 9.221, 15.193], [5.336, 2.286, 21.708], [2.962, 4.083, 24.85], [0.556, 9.343, 26.855], [4.371, 9.341, 25.32], [9.633, 9.325, 23.195], [1.707, 0.591, 26.429], [0.682, 0.547, 21.228], [0.242, 7.596, 25.033], [2.448, 4.498, 22.715], [5.807, 9.345, 26.841], [8.246, 5.849, 26.781], [3.142, 4.158, 20.938], [8.216, 7.593, 24.826], [2.042, 9.442, 22.813], [3.905, 5.886, 23.207], [5.485, 0.595, 25.026], [8.143, 2.771, 16.526], [8.25, 10.344, 18.731], [2.168, 9.696, 19.701], [0.539, 8.21, 14.942], [0.25, 8.484, 20.808], [8.147, 4.158, 14.816], [9.204, 5.551, 12.847], [1.126, 8.938, 16.042], [2.594, 7.556, 18.278], [3.908, 1.106, 18.21], [4.613, 9.082, 23.05], [4.382, 5.342, 11.456], [9.792, 1.778, 15.36], [3.467, 7.032, 14.526], [7.253, 3.93, 17.79], [1.705, 2.645, 15.677], [3.031, 3.58, 16.075], [4.924, 0.02, 18.128], [5.21, 9.98, 16.679], [8.275, 8.427, 16.024], [3.106, 8.42, 19.319], [0.196, 2.966, 15.552], [6.168, 2.03, 13.014], [8.844, 1.785, 18.264], [8.772, 9.504, 17.002], [5.279, 0.031, 14.239], [8.676, 3.138, 12.614], [9.436, 8.224, 14.901], [6.004, 8.166, 21.226], [10.091, 3.77, 16.682], [6.294, 0.384, 18.683], [2.393, 6.056, 14.502], [7.832, 7.149, 16.555], [7.217, 7.526, 20.421], [10.359, 10.317, 19.093], [0.712, 9.821, 20.26], [7.067, 9.552, 22.984], [6.649, 6.285, 19.768], [0.911, 6.633, 14.802], [5.818, 9.44, 22.17], [9.097, 4.222, 13.648], [3.061, 3.688, 17.584], [6.131, 10.452, 15.409], [0.054, 3.858, 14.161]]}, "structure_after_r2SCAN": {"cell_angstrom": [10.5, 10.5, 32.0], "elements": "O O O O O Si Si O Si Si Si O Si Si O O O Si O Si Si O O Si Si Si O O O O O Si O O O O O O O O Si O O O Si O O O O O O O O Si O O O Si Si O Si Si Si O Si O Si O O O O O Hf O O O Hf O Hf O O O O O O O Hf O O O Hf Hf O O O O Hf O O O O O O Hf Hf O Hf O Hf O O Hf O O Hf Hf O O Hf O Hf O Hf O Hf O Hf O O Hf O Hf O O Hf O O O O O O O Hf Hf O P O O O O O O O O O O O O P P O P P P O O O O O O O O O P O P O P O O O P P O P O", "tags": "101011000000111100101101001100010011001110100001010111001011010010110110211222221212112212212221212111111112222111222112211211122212121221211211111111111111111111111111111111111111111111", "positions_angstrom": [[1.315, 8.341, 8.908], [6.463, 9.793, 5.142], [8.384, 7.598, 11.122], [7.145, 3.904, 5.523], [6.539, 2.047, 10.809], [9.354, 0.977, 8.913], [5.062, 9.721, 5.98], [4.737, 3.018, 6.066], [2.286, 0.317, 6.06], [1.471, 7.931, 7.329], [6.609, 5.971, 8.415], [3.157, 4.156, 7.796], [1.368, 8.089, 11.965], [9.368, 6.298, 11.236], [2.545, 0.243, 9.288], [2.788, 7.359, 11.759], [5.326, 6.929, 8.041], [5.747, 4.28, 6.258], [0.994, 8.518, 13.492], [3.699, 2.698, 7.256], [1.29, 9.792, 9.678], [2.154, 5.282, 10.191], [3.79, 0.089, 5.424], [2.875, 5.768, 11.543], [8.681, 3.822, 6.091], [6.807, 9.943, 8.41], [10.282, 10.39, 9.658], [6.558, 8.813, 9.552], [4.597, 8.189, 5.87], [6.177, 4.528, 7.809], [0.676, 4.201, 8.435], [3.577, 1.445, 9.741], [8.748, 3.639, 7.711], [8.982, 10.395, 5.203], [0.302, 6.988, 11.441], [6.697, 5.772, 9.984], [1.889, 9.407, 6.772], [8.011, 6.479, 7.695], [9.631, 2.406, 9.662], [7.752, 0.662, 8.929], [2.158, 4.082, 9.106], [4.516, 2.015, 8.475], [2.195, 5.118, 12.914], [9.978, 0.842, 7.419], [9.97, 1.032, 5.803], [5.452, 10.163, 7.519], [8.366, 7.775, 5.38], [2.558, 2.74, 9.964], [2.732, 6.909, 7.077], [2.101, 4.531, 15.338], [0.962, 0.732, 5.196], [6.875, 9.995, 11.692], [4.397, 0.871, 11.039], [5.834, 0.823, 11.926], [9.45, 2.54, 5.444], [2.49, 1.681, 6.933], [5.992, 7.367, 11.822], [7.912, 9.303, 5.721], [6.966, 8.483, 11.093], [3.941, 2.91, 14.555], [9.066, 6.73, 6.435], [5.908, 5.795, 11.396], [4.341, 6.862, 6.731], [4.889, 5.607, 5.826], [6.962, 2.981, 12.025], [9.337, 5.275, 5.753], [9.693, 3.891, 9.011], [6.588, 4.556, 12.19], [0.046, 7.358, 6.765], [1.441, 9.488, 11.249], [9.357, 5.132, 10.074], [7.828, 9.237, 7.355], [9.471, 8.441, 24.545], [6.705, 0.553, 15.383], [1.334, 1.816, 22.051], [0.084, -0.309, 24.266], [6.803, 6.69, 25.636], [5.651, 1.441, 26.075], [4.212, 1.439, 24.556], [2.843, 8.432, 26.018], [8.14, 6.308, 20.677], [0.399, 4.941, 26.081], [5.223, 2.082, 19.009], [5.652, 4.944, 26.075], [1.215, 5.504, 21.687], [3.917, 1.396, 22.479], [6.804, 3.192, 25.641], [2.842, 4.936, 26.029], [9.22, 4.735, 22.383], [0.085, 3.189, 24.269], [9.469, 1.441, 24.548], [9.872, 6.591, 21.746], [2.806, -0.311, 24.07], [5.332, 3.189, 24.26], [2.843, 1.431, 26.034], [5.427, -0.716, 20.564], [9.47, 4.941, 24.544], [9.285, 1.424, 22.362], [0.4, 1.438, 26.085], [3.225, 0.504, 20.222], [0.982, 1.813, 18.676], [7.487, 7.749, 18.768], [8.238, -0.129, 19.959], [2.217, 0.089, 21.915], [8.034, 3.0, 21.962], [4.007, 8.282, 17.755], [6.699, 3.42, 19.0], [5.333, 6.687, 24.25], [4.214, 4.937, 24.555], [2.809, 6.677, 24.07], [8.091, 1.445, 26.013], [2.8, 6.807, 21.853], [3.23, 7.072, 19.849], [6.261, 3.337, 21.062], [1.552, 6.686, 25.655], [1.55, 3.186, 25.661], [8.059, 3.191, 24.056], [8.534, 2.799, 19.84], [2.956, 1.902, 18.734], [8.059, -0.305, 24.056], [6.8, -0.308, 25.639], [6.844, 1.125, 22.018], [8.31, -0.338, 21.975], [8.091, 8.442, 26.006], [9.735, 1.245, 19.188], [6.885, 8.791, 14.293], [5.166, 1.405, 20.963], [2.807, 3.179, 24.077], [0.401, 8.439, 26.082], [4.216, 8.437, 24.547], [9.453, 8.442, 22.422], [1.552, -0.313, 25.657], [0.456, -0.337, 20.457], [0.087, 6.692, 24.261], [2.28, 3.589, 21.976], [5.652, 8.441, 26.069], [8.091, 4.945, 26.008], [3.076, 3.201, 20.25], [8.062, 6.689, 24.054], [1.82, 8.49, 22.042], [3.737, 4.991, 22.432], [5.33, -0.309, 24.254], [7.964, 2.17, 15.852], [7.872, 9.602, 18.062], [1.843, 8.833, 18.815], [0.313, 7.885, 14.707], [-0.017, 7.62, 20.0], [8.113, 3.841, 14.459], [9.182, 5.441, 12.693], [0.604, 8.51, 15.952], [2.115, 6.545, 17.608], [3.54, 0.258, 17.382], [4.417, 8.243, 22.288], [4.387, 5.326, 11.346], [9.668, 1.323, 14.581], [3.279, 6.709, 14.597], [7.033, 3.279, 17.075], [1.568, 2.147, 15.09], [2.848, 3.124, 15.486], [4.529, -0.837, 17.213], [4.822, 9.398, 15.655], [7.933, 7.88, 15.134], [2.744, 7.526, 18.474], [0.056, 2.465, 14.99], [6.363, 1.938, 13.125], [8.551, 1.022, 17.537], [8.228, 8.793, 16.301], [5.182, -0.134, 13.39], [8.635, 3.078, 12.169], [9.277, 7.901, 14.256], [5.794, 7.252, 20.522], [9.945, 3.057, 16.239], [5.885, -0.589, 17.832], [2.214, 5.754, 14.369], [7.453, 6.545, 15.346], [7.034, 6.666, 19.713], [10.009, 9.525, 18.363], [0.418, 8.964, 19.458], [6.878, 8.674, 22.243], [6.487, 5.443, 19.014], [0.715, 6.331, 14.562], [5.639, 8.565, 21.416], [9.055, 4.032, 13.306], [3.035, 2.983, 16.973], [5.919, 9.995, 14.646], [-0.004, 3.579, 13.784]]}, "run_times": ["melt and quench of 2 cells with the learned potential PET-MAD, 64 runs (186 atoms): 3,452 to 8,199 s each on 4 vCPUs (AMD EPYC, Intel Xeon).", "r²SCAN relaxation, 126 runs (186 atoms): 158 to 898 s each on 16 vCPUs (AMD EPYC, Intel Xeon).", "HSE06 single point, 4 runs (186 atoms): 742 to 1,096 s each on 16 vCPUs (AMD EPYC)."]}